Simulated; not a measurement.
{"formula": "KPaTe2Cl", "space_group": "P2_1/m", "property": "effective masses", "method": {"name": "r²SCAN+rVV10 without spin–orbit coupling or phonons, as the bare bands' conductivity masses, averaged over each edge's carriers at 300 K", "program": "The DFT code and BoltzTraP2 26.3.1"}, "notes": ["A carrier's mass is the harmonic mean over directions.", "The distance to the next band is the least at one k-point, among the states within 0.1 eV of the edge.", "The masses are averaged over magnetic domains.", "The moments are held in their order, which a real crystal may have lost at 300 K. Another order, even of nearly the same energy, can halve or double a heavy mass.", "Values are capped at 50 mₑ. A heavier mass is only rough, and the interpolation's noise can make it far too light.", "In reality an actinide's 5f bands are much changed by spin–orbit coupling and by correlation, which are left out, so the figures for any edge that is made of them are only a rough guide.", "The remaining notes are on the crystal's structure and ground state.", "Few compounds of Pa have been made, so a missing competing phase is likelier than usual.", "A partly filled 5f shell has several states in r²SCAN, and a calculation can end in one that is up to 0.1 eV per atom above the lowest, with another gap and another ranking of the magnetic orders.", "r²SCAN puts the filled 5f levels of protactinium too high and the empty ones too low, so the real gap may be much wider than r²SCAN's.", "With spin–orbit coupling a gap in r²SCAN+rVV10 is usually too narrow, so it needn't be nearer the real one than the gap without.", "r²SCAN+rVV10 can choose the wrong magnetic order, or give one to a crystal that really has none."], "caution": "Some of these results are doubtful; see the notes after them.", "values": {"electron_mass_mₑ": 16, "electron_masses_by_direction_mₑ": {"along b": 7.1, "at 5° from c": 25, "at 5° from the normal to the bc plane": "over 50"}, "electron_density_of_states_mass_mₑ": 8.7, "effective_density_of_conduction_states_at_300_K_per_cm3": 6.4e+20, "distance_to_the_next_conduction_band_of_its_spin_eV": 0.04, "hole_mass_mₑ": "over 50", "hole_masses_by_direction_mₑ": {"at 2° from c": "over 50", "along b": "over 50", "at 2° from the normal to the bc plane": "over 50"}, "hole_density_of_states_mass_mₑ": 22, "effective_density_of_valence_states_at_300_K_per_cm3": 2.6e+21, "distance_to_the_next_valence_band_of_its_spin_eV": 0.05}, "structure": {"cell": {"a": 8.971, "b": 4.464, "c": 9.598, "beta": 104.82}, "sites": [["K", "2e", 0.2234, 0.25, 0.3133], ["Pa", "2e", 0.3276, 0.25, 0.8182], ["Te", "2e", 0.6386, 0.25, 0.3857], ["Te", "2e", 0.6874, 0.25, 0.9559], ["Cl", "2e", 0.0249, 0.25, 0.7306]], "relaxed_in": "r²SCAN+rVV10", "starting_structure": "a calculated one from the Alexandria database"}, "ground_state": {"method": "r²SCAN+rVV10", "program": "dft", "energy_above_hull_meV_per_atom": 38, "magnetic_order": "antiferromagnetic"}, "notes_on_the_results": {"notes": ["Electrons: 7.11 mₑ along b, 25.1 at 5° from c and 150 at 5° from the normal to the bc plane, with a harmonic mean of 16.0. Their density-of-states mass, with all bands and valleys, is 8.70 mₑ. At the edge's own wavevector, the next band of its spin lies 0.11 eV higher. Among the states within 0.1 eV of the edge, that vertical distance falls to about 0.04 eV.", "Holes: 790 mₑ at 2° from c, 3000 along b and 15000 at 2° from the normal to the bc plane, with a harmonic mean of 1800. Their density-of-states mass, with all bands and valleys, is 22.3 mₑ. At the edge's own wavevector, the next band of its spin lies 0.05 eV lower. Among the states within 0.1 eV of the edge, that vertical distance is no smaller.", "HSE06 puts a band edge in another valley, so the masses may differ from these.", "The gap of these bands, 0.76 eV, is well under HSE06's, 2.25, so their edges may be other states than the real ones, or have other shapes.", "The magnetic cell is twice as large as the crystal's primitive cell. That folds the bands, so the next band can be the same one, brought from another wavevector.", "The remaining notes are on the crystal's structure and ground state.", "The ground state's moments on protactinium are the spins alone, without the orbital moments that spin–orbit coupling brings. The real moments on protactinium, and their order, may be quite different, or they may vanish."], "on_the_method": {"known_error": "We have no test on magnets or on bands as narrow as its electrons' and holes', whose masses depend strongly on the functional, and whose real carriers often hop as small polarons."}}, "run_times": {"this_property": ["r²SCAN+rVV10 single point with band energies, 6 runs (20 atoms, 64 k-points, spin-polarised): from 57 s (bands at 1 k-point) to 4.0 min (bands at 294 k-points) on 16 vCPUs (Intel Xeon), summing to 16 min.", "BoltzTraP2, band interpolation and Boltzmann transport (20 atoms, 20 bands, 432 irreducible k-points): 6 s on 4 vCPUs (AMD EPYC).", "Together these used 4.3 vCPU-hours."]}}